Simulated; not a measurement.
{"formula": "YN", "space_group": "Fm-3m", "property": "surface energy and band edges", "of": {"face": "(1 1 0)", "termination": "YN, with YN at 1.73 Å beneath it as cut"}, "method": {"name": "r²SCAN on a slab, with HSE06 for the band edges that are marked so", "program": "dft", "known_error": "In our tests on ten faces, ionisation energies were on average 0.4 eV off in HSE06 and 0.8 in r²SCAN, and up to 1.1 and 1.7 too low (MgO), and seven faces' affinities 0.3 and 0.4 eV off on average, and up to 0.9 and 1.2; the surface energy is untested."}, "notes": ["The band edges are the crystal's own, and leave out the face's states in the gap.", "The cut breaks 23.6 Y–N (2.45 Å) bonds per nm², for the two new faces together.", "The slab is bare and stoichiometric. A learned potential (PET-OMat) chose its cut and starting positions, from which r²SCAN relaxed it, with its middle held. A reconstruction may have been missed."], "values": {"surface_energy_J_per_m2": 2.4, "ionisation_energy_eV": 3.21, "electron_affinity_eV": 2.63, "ionisation_energy_hse06_eV": 3.55, "electron_affinity_hse06_eV": 2.45, "gap_at_face_eV": 0.26, "filled_surface_states_above_valence_top_eV": 0.32, "tensile_surface_stress_averaged_over_directions_N_per_m": 0.9, "outer_atoms_move_out_from_slab_middle_A": {"Y": -0.1, "N": -0.18}}, "structure": {"cell": {"a": 4.896}, "sites": [["Y", "4a", 0, 0, 0], ["N", "4b", 0.5, 0.5, 0.5]], "relaxed_in": "r²SCAN", "starting_structure": "a measured one from the Crystallography Open Database", "slab": {"atoms": 24, "thickness_A": 20.8, "surface_cell": {"a": 3.46, "b": 4.9, "gamma": 90.0}}}, "ground_state": {"method": "r²SCAN", "program": "dft", "energy_above_hull_meV_per_atom": 0, "magnetic_order": "none"}, "notes_on_the_results": {"notes": ["Another cut of this face gives 1.74 J/m².", "The remaining notes are on the crystal's structure and ground state.", "At its size, the gap in r²SCAN is typically 20 to 40% too narrow, by our tests, and can be under half the real one."]}, "run_times": {"this_property": ["The learned potential PET-OMat, screening and relaxations of candidate slabs, 3 runs (at most 128 atoms): from 24 s (1 face) to 37 s (7 faces) on 16 vCPUs (AMD EPYC), summing to 91 s.", "r²SCAN relaxation in a fixed cell (12 atoms, 49 k-points, cell with vacuum, 4 steps): 15 s on 4 vCPUs (AMD EPYC).", "r²SCAN relaxation in a fixed cell, 7 runs (cell with vacuum): from 8 s (18 atoms, 49 k-points, 3 steps) to 85 s (36 atoms, 20 k-points, 5 steps) on 16 vCPUs, summing to 5.3 min.", "r²SCAN single point, 12 runs: from 2 s (2 atoms, 1,134 k-points) to 36 s (24 atoms, 54 k-points, cell with vacuum) on 4 vCPUs (AMD EPYC), summing to 2.7 min.", "r²SCAN single point, 4 runs (cell with vacuum): from 11 s (28 atoms, 36 k-points) to 25 s (48 atoms, 30 k-points) on 16 vCPUs (AMD EPYC), summing to 75 s.", "r²SCAN single point with band energies, 4 runs (cell with vacuum): from 11 s (18 atoms, 81 k-points, bands at 28 k-points) to 57 s (48 atoms, 30 k-points, bands at 22 k-points) on 16 vCPUs, summing to 2.1 min.", "r²SCAN single point with band energies, 2 runs (2 atoms, bands at 1 k-point): 1 s (8×8×8 k-mesh) and 1 s (9×9×9 k-mesh) on 4 vCPUs (AMD EPYC).", "HSE06 single point, 5 runs: from 3 s (2 atoms, 8×8×8 k-mesh) to 10 min (36 atoms, 12 k-points, cell with vacuum) on 16 vCPUs, summing to 17 min.", "Together these used 7.4 vCPU-hours.", "These runs were for 4 cuts of its faces together."]}}